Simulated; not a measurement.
{"formula": "CuV2S4", "space_group": "Fd-3m", "property": "magnetic ground state among collinear orders", "method": {"name": "r²SCAN", "program": "dft", "known_error": "On metals of V to Ni other than oxides and halides in our tests, it told rightly whether a magnet has a net moment or is an antiferromagnet in 82 of 96, made strong magnets' net moments 14% too large on average, and gave moments to 13 of 22 that have no magnetic order."}, "notes": ["The moments are spins alone, and a site's is that within a sphere whose radius is about 0.4 of its atom's shortest bond.", "The polarisation is averaged over about 0.1 eV.", "Moments that are too large can reverse the polarisation's sign, as they do in iron.", "A real form can lie above another if it is made at high pressure or temperature. DFT can also misrank two forms, as r²SCAN puts rutile above anatase, and hcp Co above bcc.", "In our tests r²SCAN made most magnetic metals' net moments too large, a few by over half. A weak moment can be several times too large, and even a large one may not be real.", "Without a U, r²SCAN can turn an insulating sulfide or selenide with moments into a metal, as r²SCAN did GaV₄S₈ in our tests, though most such metals had no gap in HSE06 either."], "caution": "Some of these results are doubtful; see the notes after them.", "structure": {"origin_choice": 2, "cell": {"a": 9.857}, "sites": [["Cu", "8a", 0.125, 0.125, 0.125], ["V", "16d", 0.5, 0.5, 0.5], ["S", "32e", 0.2557, 0.2557, 0.2557]], "relaxed_in": "r²SCAN", "starting_structure": "a calculated one from the Materials Project"}, "values": {"magnetic_order": "ferromagnetic", "kind_of_order_is_decided_in_this_method": true, "net_moment_μB_per_formula_unit": 3.0, "magnetisation_T": 0.29, "site_moments_μB": {"Cu": -0.12, "V": 1.47, "S": -0.08}, "spin_polarisation_at_fermi_level_percent": 99, "list_of_orders": [{"order": "parallel spins", "energy_meV_per_magnetic_atom": 0}, {"order": "spins opposed in 2/3 of the V–V pairs at 3.48 Å and 2/3 at 6.04 Å", "energy_meV_per_magnetic_atom": 17.2}, {"order": "spins opposed in 1/4 of the V–V pairs at 3.48 Å and half at 6.04 Å", "energy_meV_per_magnetic_atom": 26}, {"order": "spins opposed in 1/3 of the V–V pairs at 3.48 Å and 2/3 at 6.04 Å", "energy_meV_per_magnetic_atom": 29}]}, "ground_state": {"method": "r²SCAN", "program": "dft", "energy_above_hull_meV_per_atom": 20}, "notes_on_the_results": {"notes": ["By their coarse meshes of k-points, the list's energies can be several meV off.", "Another structure of this formula, one from the Materials Project in space group F-43m, lies 7 meV per atom below the crystal.", "This is the lowest state found from six collinear starts. The list's distances and energies, per V, are from rougher runs with fewer k-points, on the structure relaxed from parallel spins. With the two compared states relaxed and with the full k-points, the best other state lies 12.9 meV per V higher. The list leaves out further states, from +40 up.", "The V ions lie on a symmetry axis and, by a rough count from the net moment, may have their d level partly filled, and no run started from a Jahn–Teller distortion that alternates from ion to ion. So r²SCAN could have missed a gap that needs such a distortion, or an order of the orbitals or charges.", "The minority spin has a gap of 0.37 eV, with the Fermi level within 0.05 eV of its lower edge."]}}